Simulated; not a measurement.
{"formula": "Au2InSbSe4", "space_group": "P1", "property": "Mössbauer parameters", "of": {"nucleus": "197Au"}, "method": {"name": "r²SCAN+rVV10", "program": "dft", "known_error": "Those of linear gold(I) were 11 to 38% too small, and those of square-planar gold(III) up to 1.9 mm/s off, most of all where the measured one is near zero."}, "notes": ["Spin–orbit coupling is left out, which can move the gradients at and beside Au, In and Sb. In our tests it moved some heavy elements' by next to nothing, and Bi's in Bi₂Se₃ by over half.", "The remaining notes are on the crystal's structure and ground state.", "Without spin–orbit coupling, a narrow gap in r²SCAN+rVV10 of a compound of Sb, Te, Hg or Tl can be too wide as well as too narrow."], "structure": {"cell": {"a": 5.567, "b": 6.774, "c": 6.872, "alpha": 109.42, "beta": 88.88, "gamma": 111.81}, "sites": [["Au", "1a", 0, 0, 0], ["Au", "1a", 0.0293, 0.4989, 0.5453], ["In", "1a", 0.7557, 0.4682, 0.0128], ["Sb", "1a", 0.5491, 0.9504, 0.2831], ["Se", "1a", 0.0586, 0.7584, 0.3662], ["Se", "1a", 0.4037, 0.2603, 0.2258], ["Se", "1a", 0.5537, 0.7077, 0.8815], ["Se", "1a", 0.9128, 0.2233, 0.7209]], "relaxed_in": "r²SCAN+rVV10", "starting_structure": "a calculated one from the Alexandria database"}, "values": {"sites": {"Au1": {"isomer_shift_mm_per_s": null, "quadrupole_splitting_mm_per_s": -4.82, "Vzz_1e21_V_per_m2": -43.0, "asymmetry": 0.59, "Vzz_axis": "towards a neighbouring Se"}, "Au2": {"isomer_shift_mm_per_s": null, "quadrupole_splitting_mm_per_s": -4.86, "Vzz_1e21_V_per_m2": -45.7, "asymmetry": 0.14, "Vzz_axis": "towards a neighbouring Se"}}}, "ground_state": {"method": "r²SCAN+rVV10", "program": "dft", "energy_above_hull_meV_per_atom": 125, "magnetic_order": "none"}, "notes_on_the_results": {"notes": ["The parameters are for atoms at rest. Velocities are for the γ ray of 77.3 keV. The splitting has the sign of eQVzz, for the ground level's tabulated quadrupole moment Q of +547 mb (Stone, IAEA, INDC(NDS)-0833, 2021). A site's number counts its element's sites in the structure's order.", "At Au1 the isomer shift comes out as +1.71 mm/s.", "At Au2 the isomer shift comes out as +2.22 mm/s.", "By Löwdin's projections in the DFT code, Au1's d orbitals hold 9.70 electrons, and dxy + dx²−y² − (dxz + dyz)/2 − dz² is +0.17, with z along the axis of Vzz; Au2's d orbitals hold 9.71 electrons, and dxy + dx²−y² − (dxz + dyz)/2 − dz² is +0.20, with z along the axis of Vzz. These counts move charge from anions to cations, so they compare only between sites with like neighbours, and to about 0.03 electron. A positive imbalance makes Vzz more positive, but uneven p orbitals, which aren't counted, often outweigh it.", "The isomer shift is against a source in Pt, from the density at the nucleus by a straight line that is fitted to the measured shifts of 12 sites. It misses those by nearly a fifth of their range, so the shift isn't given as a value."]}, "run_times": {"this_property": ["r²SCAN+rVV10 single point with electric field gradients (8 atoms, 180 k-points): 52 s on 4 vCPUs (Intel Xeon).", "r²SCAN+rVV10 single point (8 atoms, 180 k-points): 21 s on 16 vCPUs (AMD EPYC).", "Together these used 9.1 vCPU-minutes."]}}